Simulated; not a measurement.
{"formula": "OsO4", "space_group": "I-42m", "property": "band gap under pressure", "method": {"name": "r²SCAN+rVV10, from cells of slightly less and more volume with the shape and atoms relaxed, at 0 K", "program": "dft", "known_error": "In our tests of r²SCAN on nine mostly stiff crystals without moments, the gap's dE/d ln V was on average 1.0 eV from the measured one and its dE/dP 7 meV per GPa, though a soft crystal's error per GPa can be many times that."}, "notes": ["Its molecules, chains or layers are only weakly bound to one another, so the modulus, and any slope per GPa, is rough.", "The slopes leave out spin–orbit coupling, which can change them.", "The remaining notes are on the crystal's structure and ground state.", "In a crystal of molecules, the gap in r²SCAN+rVV10 was typically 35 to 45% narrower than by G₀W₀ in our tests."], "structure": {"cell": {"a": 4.34, "c": 7.984}, "sites": [["Os", "2a", 0, 0, 0], ["O", "8i", 0.2267, 0.2267, 0.1219]], "relaxed_in": "r²SCAN+rVV10", "starting_structure": "a calculated one from the Materials Project"}, "values": {"gap_slope_with_pressure_meV_per_GPa": -90.6, "gap_slope_with_log_volume_eV": 1.44, "least_direct_gap_slope_with_log_volume_eV": 1.62, "hydrostatic_bulk_modulus_GPa": 15.9}, "ground_state": {"method": "r²SCAN+rVV10", "program": "dft", "energy_above_hull_meV_per_atom": 6, "band_gap_eV": 3.52, "band_gap_with_spin_orbit_eV": 3.5, "magnetic_order": "none"}, "notes_on_the_results": {"notes": ["With 2% less and more volume (steps of 0.02 in ln V), and the shape and atoms relaxed, the pressure changes by +0.34 and −0.29 GPa, which is a bulk modulus of 15.9 GPa. Each 1% of volume changes a by 0.40% and c by 0.21%.", "The r²SCAN+rVV10 gap changes by −29 meV when squeezed and by +28 meV when stretched, so dE/d ln V is 1.44 eV and dE/dP is −90.6 meV per GPa.", "The least direct gap changes by −34 meV when squeezed and by +31 meV when stretched, so its dE/d ln V is 1.62 eV and its dE/dP is −102.0 meV per GPa.", "The remaining notes are on the crystal's structure and ground state.", "The crystal's relaxation began in space group C2 with 5 atoms in the primitive cell, and ended within 0.03 Å of the higher symmetry of space group I-42m.", "The crystal lies 6 meV per atom above another structure of this formula, one from the Materials Project in space group C2/c."]}, "run_times": {"this_property": ["r²SCAN+rVV10 relaxation in a fixed cell, 5 runs (5 atoms, 600 k-points): from 8 s (1 step) to 14 s (4 steps) on 4 vCPUs (Intel Xeon), summing to 54 s.", "r²SCAN+rVV10 single point with band energies, 3 runs (5 atoms, 128 k-points, bands at 49 k-points): 6 to 7 s each on 4 vCPUs (Intel Xeon), summing to 19 s.", "Together these used 4.9 vCPU-minutes."]}}